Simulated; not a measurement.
{"formula": "PrNi9Si2", "space_group": "I4_1/amd", "property": "relaxed structure and formation energy", "method": {"name": "r²SCAN", "program": "our DFT code", "known_error": "On compounds of trivalent lanthanides with 4f in the core in our tests, it missed measured volumes by 1.5% and five formation enthalpies by 0.1 eV per atom on average. Its competing phases and elements may have used any of our builds. Put on one zero, their energies agreed within 0.13 meV per atom in nine of ten, but about one magnetic run in fifty ended in another state."}, "notes": ["A learned potential took the relaxation's first steps, and DFT finished it. No distortion of lower symmetry was looked for, except any that an order of spins or orbitals brings, so the crystal may be unstable against one.", "The hull is built from a list of measured and predicted phases of these elements, in the same method. Most of those were relaxed by a learned potential and then loosely by DFT, which in a few left the potential's cell as it was.", "The states at the Fermi level are averaged over about 0.1 eV.", "A label such as Ni1 counts that element's sites, in the structure's order.", "The formation energy is relative to double hcp Pr, ferromagnetic fcc Ni and diamond Si.", "Our list of phases has no other structure of this formula, so none was compared.", "Pr is calculated as trivalent, with its 4f electrons held in the core, so their moment and levels are left out. Its PAW file is pslibrary's, regenerated with an added f projector that was set by agreement with VASP.", "Holding 4f in the core leaves false steps in formation energy from one lanthanide to the next. The energy above the hull mostly cancels these steps. A frozen 4f shell overstates the lanthanides' contraction."], "values": {"formation_energy_eV_per_atom": -0.43, "energy_above_hull_meV_per_atom": 0, "band_gap_eV": 0.0, "states_at_fermi_level_per_eV_per_atom": 0.58, "unenhanced_sommerfeld_coefficient_mJ_per_K2_per_mol_of_atoms": 1.37, "density_g_per_cm3": 8.22, "volume_Å3_per_atom": 12.21, "magnetic_order_without_4f_moments": "none", "dimensions_of_bonding": 3, "is_polar": false, "nearest_neighbours_Å": {"Ni–Si": 2.32, "Pr–Ni": 3.03}, "neighbours": {"Pr": "18 Ni (8 at 3.03, 2 at 3.09 and 8 at 3.16 Å) and 4 Si at 3.36 Å", "Ni1": "4 Si at 2.56 Å, 8 Ni at 2.60 Å and 2 Pr at 3.09 Å", "Ni2": "2 Si at 2.32 and 2.36 Å, 8 Ni at 2.40 to 2.60 Å and 2 Pr at 3.03 and 3.16 Å", "Si": "10 Ni (4 at 2.32, 4 at 2.36 and 2 at 2.56 Å) and 2 Pr at 3.36 Å"}, "shortest_distances_of_other_pairs_Å": {"Si–Si": 3.78}, "lowest_mixture_of_other_formulas": [{"formula": "Ni3Si", "space_group": "Pm-3m", "share_of_atoms": 0.5, "formation_energy_eV_per_atom": -0.437, "structure_is_from": "the Materials Project"}, {"formula": "PrNi5", "space_group": "P6/mmm", "share_of_atoms": 0.25, "formation_energy_eV_per_atom": -0.221, "structure_is_from": "the Materials Project"}, {"formula": "PrNi4Si", "space_group": "Cmmm", "share_of_atoms": 0.25, "formation_energy_eV_per_atom": -0.499, "structure_is_by_analogy": true}], "energy_above_that_mixture_meV_per_atom": -32}, "structure": {"origin_choice": 2, "cell": {"a": 9.744, "c": 6.175}, "sites": [["Pr", "4a", 0, 0.75, 0.125], ["Ni", "4b", 0, 0.25, 0.375], ["Ni", "32i", 0.1251, 0.0462, 0.1894], ["Si", "8d", 0, 0, 0.5]], "relaxed_in": "r²SCAN", "before_relaxation": {"source": "a calculated one from the Materials Project", "space_group": "I4_1/amd", "origin_choice": 2, "cell": {"a": 9.748, "c": 6.158}, "sites": [["Pr", "4a", 0, 0.75, 0.125], ["Ni", "4b", 0, 0.25, 0.375], ["Ni", "32i", 0.1252, 0.0464, 0.189], ["Si", "8d", 0, 0, 0.5]]}}, "notes_on_the_results": {"notes": ["The relaxed crystal is itself among the listed phases, one from the Materials Project, and the Materials Project or the COD lists a sample in its space group.", "No lower state came from starting with parallel or opposed spins."]}, "run_times": {"relaxation_and_ground_state": ["The learned potential PET-OMat, first guess at the structure, which DFT may not use (24 atoms): 15 s on 4 vCPUs (AMD EPYC).", "Our DFT code, r²SCAN single point, 3 runs (24 atoms): from 15 s (108 k-points, light settings) to 35 s (160 k-points, light settings) on 4 vCPUs (AMD EPYC), summing to 71 s.", "Our DFT code, r²SCAN single point, 10 runs: from 14 s (24 atoms, 108 k-points, spin-polarised, light settings) to 45 s (48 atoms, 80 k-points, spin-polarised, light settings) on 16 vCPUs (AMD EPYC), summing to 3.6 min.", "Our DFT code, r²SCAN relaxation (24 atoms, 160 k-points, 6 steps): 28 s on 16 vCPUs (AMD EPYC).", "Our DFT code, r²SCAN single point with band energies (24 atoms, 160 k-points, bands at 84 k-points): 25 s on 16 vCPUs (AMD EPYC).", "Together these used 77 vCPU-minutes."]}}